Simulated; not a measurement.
{"title": "Selective deposition: Ru(EtCp)₂ [bis(ethylcyclopentadienyl)ruthenium] on a layer of the inhibitor imidazole on bare Ru(0001)", "layer": {"each_molecule_binds_by": "imidazole → C₃H₃N₂* + ½ H₂", "molecules_in_the_full_cell": 7, "molecules_per_nm2": 4.4, "note": "The layer is taken as given here, whether or not it would form and last at a process's temperature."}, "notation": "A star marks what is bound to the surface, and an inhibitor's group is written as its formula in square brackets.", "series": [{"series": "Selective deposition: Ru(EtCp)₂ [bis(ethylcyclopentadienyl)ruthenium] on a layer of imidazole on each surface", "what_changes": "the surface"}, {"series": "Selective deposition: each precursor on a layer of imidazole on bare Ru(0001)", "what_changes": "the precursor"}, {"series": "Selective deposition: Ru(EtCp)₂ [bis(ethylcyclopentadienyl)ruthenium] on a layer of each inhibitor on bare Ru(0001)", "what_changes": "the inhibitor"}], "method": {"slab": "The slab was cut from the bulk crystal, with 4 atomic layers. The lowest 2 are held at the bulk's places. Its pattern was then repeated in a wider cell. Learned potentials proposed the layer's packing. For this record DFT relaxed all but the 50 held atoms of the slab's 156 (Ru₁₀₀C₂₁H₂₁N₁₄), in a periodic cell of 13.49 by 13.49 Å at 120° (1.57 nm²) that is 27.5 Å high. Those atoms and that height are the full layer's.", "dft": "Plane-wave PAW DFT, with a cutoff of 510 eV (around which the plane waves fade out), a 2×2 mesh of k-points shifted from Γ by 0.5 and 0.5 of a step, Gaussian smearing of 0.2 eV and a dipole correction. Each gas is one molecule in a box, at the same cutoff. Structures were converged on r²SCAN+rVV10's own forces, to 0.05 eV/Å, or at worst 0.1, unless a doubt says otherwise, by our optimiser, in which a learned potential only chooses the next point. Each energy is then a single point with a search for lower electronic states, magnetic ones included. The values in optB88-vdW and rev-vdW-DF2 are such single points on r²SCAN+rVV10's structures, and not those methods' own minima or saddles.", "search": "The structures were proposed by the potential PET-MAD (PET-MAD-S 1.6, learned from r²SCAN without spin), with D3(BJ) added. For binding, the whole precursor was dropped on the layer from up to 30 starts, and the lowest were briefly annealed with the layer. A reaction's own start counts as bound too, unless the potential's way in to it has a hump that would hinder it. A lower start behind such a hump is noted, or listed as a reaction if it binds by over 1.8 eV. Each search's energies count from the lowest, in DFT, of a few forms of the layer alone, among them any lower one that it had itself made. These reactions were searched, unless a note says otherwise: the sort that is fastest on the clean face and up to two others, at the roomiest places that the layer leaves, and the likeliest of a few sorts of attack on the inhibitor. For each, the precursor was lowered into the layer from up to 30 starts, held with its bonds half made, and annealed. The lowest structures were climbed to saddles, or scanned along those bonds. Where the top was low, the precursor was also drawn back out by stages, to look for a higher point on its way in. DFT then converged the best path's top and its products, but didn't follow the path between them. A saddle has a negative curvature in DFT along the reacting bonds, and may have soft unstable motions besides. Where none was reached, the top is a structure that springs held, without the springs' energy, which can lie above or below the true saddle. Where the way in has a top too, the values are for the one whose free energy at 500 K is estimated to be higher, and each rate takes whichever is higher by its own method and temperature. A second learned potential also annealed some of the best structures, and its structure is used where DFT found that clearly lower. A lower pose or path, or another reaction altogether, may exist.", "states": "All of these are r²SCAN+rVV10's, unless a key names another method. An atom's number is its place in the cell, and a bonded neighbour is any atom within about 1.3 times the sum of the covalent radii, which at a saddle can be a mere contact. Energies count from the surface before the step, with any arriving gas far away. The dipole is the whole cell's, and is positive where its positive end is on top. The room above a site is the mean distance to the inhibitors' nearest heavy atom from points 1.5, 3 and 4.5 Å above it, each counted up to 6 Å. Positions are those of the precursor and the atoms that hold it, with the vacuum along +z.", "rates": "Rates are by transition-state theory, from each named method's energies on r²SCAN+rVV10's structures, with a value for each temperature. The spread is the range of the methods' logarithms. rev-vdW-DF2 and optB88-vdW are close kin, so their agreement shows little. Gases are ideal, with their translation, rigid rotation, symmetry number and spin. Estimated vibrations come from a rule of ours, which turns a gas's rigid motions into soft vibrations and is fitted to calculated ones, so their prefactors are only typical ones. On 919 calculated states, most of them outside that fit, it misses the free energy's thermal part by 12% on average (about 13-fold in a rate at 280 °C), and by far more with bulky ligands, so it's shifted to match a like calculated state where there is one. For a bulky precursor that is bonded or reacting on an insulator's layer, that shift instead comes from fits of ours to how tightly its structure is held, made on about 4,000 calculated states. With each face left out in turn, they miss those states' thermal part by 5% on average (about threefold in a rate at 250 °C). They're less sure in the most crowded states, and at a top that is no saddle. On a conductor's layer the same fits are used, and are less sure, since they were made on insulators. They're corrected there by half of their mean miss on the clean face, for that precursor or else for others. Every site is taken to cover 0.2 nm², to match the calculated one, to ignore its neighbours and to trap each molecule that strikes it while it's empty. Desorption follows from that by detailed balance. “At once” marks a constant over kT/h, about 10¹³ s⁻¹, where this theory fails and no spread is given. A reaction's rate is how fast an unreacted site is converted for good, if that were its only reaction. A product can fall back until its by-product leaves, or until a further step uses it up, which is assumed to take a second. Only the time that a site spends unreacted is counted, so a rate can exceed that step's. An H atom that splits off an arriving molecule on a metal is assumed not to return. The rate includes the wait for a molecule, so it can't exceed the collisions, and methods that all reach that limit may still differ on the barrier. Tunnelling, other conformers and a weakly bound molecule's free gliding are left out, so the spread isn't the whole error. These are single steps on an ideal face, and not rates of growth."}, "known_errors": ["This method's transition states missed our check against measurements: r²SCAN+rVV10 put 18 of 19, mostly of small molecules on silicon and metals, lower against the gas than experiments do, and was off by 0.38 eV on average (76% of their mean size, or 3.7 decades in a rate at 250 °C), and rev-vdW-DF2 by 0.30 eV (59%). A second check judged r²SCAN+rVV10's mean errors by pass marks that we fixed beforehand. Its measurements are mostly of small molecules, and its desorptions mostly of weakly bound ones, near 200 K. The 55 free-energy barriers to desorption from metals were 22% off, mostly too high, which passes, but is no better than guessing one value for all (rev-vdW-DF2 was 30% off, mostly too low, and misses). Without Au and Ag r²SCAN+rVV10's error is 32%, which would miss. The 31 on bare oxides and graphite were 18% off, which passes (rev-vdW-DF2 was 29% off, and misses). The 20 prefactors of desorption were 1.5 decades off, mostly too high, which only just passes, but is no better than guessing one value for all. The 16 free-energy barriers to a first reaction on metals were 26% off, mostly too low, which misses (rev-vdW-DF2 was 26% off, mostly too low, and misses). The 14 free-energy barriers to a layer's decomposition on metals were 51% off, mostly too high, which misses, and is no better than guessing one value for all (rev-vdW-DF2 was 50% off, and misses). The worst was four times too high, in a perfect layer that left its fragments no free site, and 3 more layers gave no value. The 10 chances that a precursor reacts at a collision were 4.2 decades off, too high in 8, which misses, and is no better than guessing one value for all (rev-vdW-DF2 was 4.0 decades off, too high in 8, and misses). About half of those references are our estimates from the dose that saturates a face, whereas the calculation is for its best site. The 12 chances that H₂ or CH₄ reacts at a collision with a metal were 1.6 decades off, too high in 12, which passes (rev-vdW-DF2 was 1.0 decades off, too high in 10, and passes). The 43 full layers' densities were 27% off, which misses. On metals the outcome was right for 42 of 43 molecules that react on heating, and 18 of 27 that leave whole, which misses. Another 5 of its slowest cases hadn't ended. No rate was checked for a precursor of Mo, Ru or Hf, on a native oxide, or for any precursor on a layer.", "The layer is one packing in a small periodic cell, on an ideal slab, and a missing molecule repeats in every cell. A real layer has a range of gaps, and boundaries and dirt, and can spread aside to make room. A co-reactant can also change it, as by hydrolysing a silane's remaining ligands. So these numbers don't say whether a real film grows. No barrier in a layer has been checked against a measurement.", "Forty cases on layers were searched again, from another seed and with twice the effort. In r²SCAN+rVV10, 76 bound states moved by 0.06 eV on average (5% of the binding), and three were lower by 0.2 to 0.9 eV. 126 reactions' tops moved by 0.15 eV (13% of their mean distance from the gas's level): 12 were lower by 0.2 to 1.3 eV, and 14 higher by 0.2 to 1.0. So the fastest rate at 250 °C moved over a hundredfold on 17 of 75 faces. Both searches share their potentials and their rules for sites, and can miss the same path.", "Outside the rates, energies are electronic ones, extrapolated to no smearing, with no zero-point, thermal or entropy terms and no spin–orbit coupling. They hold for this slab and coverage, and the slab's size wasn't varied for this case.", "These are calculated steps on ideal slabs, and no forecast of whether or where a film grows, even where the methods agree. A rule that we built on such steps called 22 of 50 published cases of selective deposition rightly (44%), where always saying “no selectivity” gets 25."], "on_the_full_layer": {"the_layer_alone": {"room_above_the_roomiest_site_Å": 2.4, "work_function_eV": 4.56, "dipole_e_Å": 0.45}, "binding": {"doubts": ["Some of these results are doubtful; see the notes after them."], "value": {"quantity": "adsorption energy of the whole precursor, which is negative where it binds", "eV": {"r²SCAN+rVV10": -0.89, "optB88-vdW": -1.03, "rev-vdW-DF2": -0.76}, "agreement": "The slab's 3 methods with dispersion agree on the sign, and span 0.27 eV, or 30% of r²SCAN+rVV10's value."}, "held_by": "no bond or hydrogen bond, going by distances", "shortest_distances_Å": {"its H to an inhibitor's N": 2.43}, "height_of_its_Ru_above_the_undisturbed_layer's_highest_heavy_atom_Å": 2.1, "bader_charge_of_the_bound_molecule_e": 0.01, "notes_on_the_results": {"doubts": ["The search took the layer to a lower form. Relaxed alone in r²SCAN+rVV10, it lies 0.11 eV lower for the bound precursor, and that energy counts from it. No barrier to the layer's change was calculated."]}}, "reactions": [{"sort": "scission of one of its C–H bonds", "equation": "Ru(EtCp)₂ → C₁₄H₁₇Ru* + H*, by C–H scission", "outcome": "DFT converged a saddle, which in the learned potential leads from the whole precursor to the products. The top of the way in is no saddle, but a structure with the precursor's bonds to the surface held as at the start of the learned potential's path, which was the highest point on its way in.", "doubts": ["Some of these results are doubtful; see the notes after them."], "values": [{"quantity": "energy of the saddle, from the layer and the gas apart", "eV": {"r²SCAN+rVV10": 1.52, "optB88-vdW": 1.12, "rev-vdW-DF2": 1.5}, "agreement": "The slab's 3 methods with dispersion agree on the sign, and span 0.40 eV, or 26% of r²SCAN+rVV10's value."}, {"quantity": "barrier, from the bound precursor to the saddle", "eV": {"r²SCAN+rVV10": 2.41, "optB88-vdW": 2.15, "rev-vdW-DF2": 2.26}, "agreement": "The slab's 3 methods with dispersion span 0.26 eV, or 11% of r²SCAN+rVV10's value."}, {"quantity": "that top less the same reaction's on the clean face, each from its own reactants apart, in its own cell and at its own best site, which needn't be the same one", "eV": {"r²SCAN+rVV10": 4.47, "optB88-vdW": 3.53, "rev-vdW-DF2": 4.02}, "agreement": "The slab's 3 methods with dispersion agree on the sign, and span 0.94 eV, or 21% of r²SCAN+rVV10's value."}, {"quantity": "reaction energy with all the products on the surface, from the layer and the gas apart", "eV": {"r²SCAN+rVV10": 0.99, "optB88-vdW": 0.66, "rev-vdW-DF2": 1.04}, "agreement": "The slab's 3 methods with dispersion agree on the sign, and span 0.38 eV, or 38% of r²SCAN+rVV10's value."}], "states": [{"state": "the top of the way in", "energy_eV": 1.35, "height_of_its_Ru_above_the_undisturbed_layer's_highest_heavy_atom_Å": 0.4}, {"state": "the reaction's top", "energy_eV": 1.52, "lengths_Å": {"C163–H172": 1.5, "H172–Ru88": 1.66, "C163–Ru93": 2.42}, "height_of_its_Ru_above_the_undisturbed_layer's_highest_heavy_atom_Å": 0.3, "bonded_neighbours_Å": {"Ru88": "H172 1.66, C163 2.06, 9 Ru at 2.56 to 2.82", "Ru93": "C164 2.31, C163 2.42, 9 Ru at 2.60 to 2.76", "C163": "C162 1.44, C164 1.46, Ru88 2.06, Ru93 2.42", "H172": "Ru88 1.66"}, "bader_charges_e": {"Ru88": 0.14, "Ru93": 0.14, "C163": -0.27, "H172": 0.0}, "work_function_eV": 4.43, "dipole_e_Å": 0.57}, {"state": "the products on the surface", "energy_eV": 0.99, "lengths_Å": {"C163–H172": 2.7, "H172–Ru88": 1.8, "C163–Ru93": 2.41}, "height_of_its_Ru_above_the_undisturbed_layer's_highest_heavy_atom_Å": 0.2, "bonded_neighbours_Å": {"Ru88": "H172 1.80, C163 2.03, 9 Ru at 2.55 to 2.87", "Ru93": "C164 2.26, C163 2.41, 9 Ru at 2.59 to 2.75", "C163": "C162 1.44, C164 1.46, Ru88 2.03, Ru93 2.41", "H172": "Ru84 1.75, Ru88 1.80, Ru83 1.87"}, "bader_charges_e": {"Ru88": 0.23, "Ru93": 0.14, "C163": -0.29, "H172": -0.2}, "work_function_eV": 4.43, "dipole_e_Å": 0.58}], "positions_Å": {"the reaction's top": "Ru88 4.02 5.51 12.30; Ru89 1.33 5.48 12.27; Ru93 2.64 7.76 12.37; Ru157 3.21 5.23 16.70; C158 2.12 7.14 15.81; C159 3.46 7.33 16.25; C160 3.94 8.29 17.31; C161 2.89 8.65 18.35; C162 4.30 6.66 15.29; C163 3.52 6.34 14.12; C164 2.15 6.75 14.39; H165 1.26 7.55 16.31; H166 4.85 7.90 17.76; H167 4.24 9.22 16.80; H168 2.10 9.25 17.91; H169 3.33 9.24 19.15; H170 2.43 7.76 18.79; H171 5.38 6.64 15.33; H172 3.38 4.91 13.70; H173 1.28 6.09 14.12; C174 4.23 3.53 17.61; C175 4.90 4.72 18.03; C176 6.35 5.05 17.83; C177 7.26 3.83 17.97; C178 3.95 5.51 18.75; C179 2.70 4.82 18.78; C180 2.88 3.59 18.09; H181 4.66 2.69 17.08; H182 6.52 5.50 16.84; H183 6.64 5.82 18.55; H184 7.01 3.05 17.25; H185 7.17 3.38 18.97; H186 8.31 4.10 17.81; H187 4.16 6.46 19.22; H188 1.79 5.16 19.27; H189 2.12 2.85 17.92"}, "notes_on_the_results": {"doubts": ["The search moved inhibitors by up to 3.0 Å across the face, and the energies include that. No barrier to those moves was calculated, so the layer may block more than this shows."]}}, {"sort": "an attack at the N that anchors the inhibitor, with a ligand going to the face's Ru", "equation": "[C₃H₃N₂]* + Ru(EtCp)₂ → EtCp* + [C₃H₃N₂]Ru(EtCp)*", "outcome": "Its products didn't keep their bonds as DFT relaxed them."}], "not_searched": ["The clean face's reaction Ru(EtCp)₂ → Ru(EtCp)* + EtCp* wasn't searched here."], "rates": {"celsius": [150, 250, 350], "gas_pressure_Pa": 10, "log10_collisions_with_a_site_per_second": [4.2, 4.1, 4.1], "the_whole_molecule": {"vibrations": "estimated", "entropy_of_adsorption_J_per_mol_K_at_250_C_and_1_bar": -198, "desorption": {"log10_prefactor_per_second_at_250_C": 18.2, "arrhenius_activation_energy_eV_at_250_C": {"r²SCAN+rVV10": 0.77, "rev-vdW-DF2": 0.65, "optB88-vdW": 0.91}, "log10_rate_constant_per_second": {"r²SCAN+rVV10": [9.0, 10.8, 12.0], "rev-vdW-DF2": [10.5, 12.0, 13.0], "optB88-vdW": [7.3, 9.4, 10.8], "spread": [3.2, 2.6, 2.2]}}, "log10_share_of_sites_taken_if_it_did_not_react": {"r²SCAN+rVV10": [-4.8, -6.7, -7.9], "rev-vdW-DF2": [-6.3, -7.8, -8.9], "optB88-vdW": [-3.2, -5.3, -6.7], "spread": [3.1, 2.5, 2.2]}}, "reactions": [{"equation": "Ru(EtCp)₂ → C₁₄H₁₇Ru* + H*, by C–H scission", "note": "By r²SCAN+rVV10 at 150 °C its H could return within a second, so its rate holds only if that H is carried off.", "vibrations": "estimated", "over_its_transition_state_from_the_bound_molecule": {"log10_prefactor_per_second_at_250_C": 11.6, "arrhenius_activation_energy_eV_at_250_C": {"r²SCAN+rVV10": 2.2, "rev-vdW-DF2": 2.06, "optB88-vdW": 1.95}, "log10_rate_constant_per_second": {"r²SCAN+rVV10": [-14.7, -9.7, -6.2], "rev-vdW-DF2": [-13.0, -8.3, -5.1], "optB88-vdW": [-11.6, -7.2, -4.2], "spread": [3.1, 2.5, 2.0]}}, "log10_reverse_rate_constant_per_second": {"r²SCAN+rVV10": [6.4, 7.5, 8.3], "rev-vdW-DF2": [7.2, 8.2, 8.8], "optB88-vdW": [7.2, 8.2, 8.9], "spread": [0.8, 0.7, 0.6]}, "log10_chance_that_a_colliding_molecule_reacts_before_it_leaves": {"r²SCAN+rVV10": [-23.7, -20.4, -18.2], "rev-vdW-DF2": [-23.4, -20.3, -18.1], "optB88-vdW": [-19.0, -16.6, -15.0], "spread": [4.7, 3.8, 3.2]}, "log10_rate_per_site_per_second": {"r²SCAN+rVV10": [-19.5, -16.3, -14.1], "rev-vdW-DF2": [-19.3, -16.1, -14.0], "optB88-vdW": [-14.8, -12.5, -10.9], "spread": [4.7, 3.8, 3.2]}}]}}, "on_the_layer_with_one_molecule_missing": {"the_layer_alone": {"room_above_the_roomiest_site_Å": 2.6, "work_function_eV": 4.69, "dipole_e_Å": 0.35}, "binding": {"doubts": ["Some of these results are doubtful; see the notes after them."], "value": {"quantity": "adsorption energy of the whole precursor, which is negative where it binds", "eV": {"r²SCAN+rVV10": -1.04, "optB88-vdW": -1.17, "rev-vdW-DF2": -0.85}, "agreement": "The slab's 3 methods with dispersion agree on the sign, and span 0.32 eV, or 31% of r²SCAN+rVV10's value."}, "held_by": "no bond or hydrogen bond, going by distances", "shortest_distances_Å": {"its H to the face's Ru": 2.53}, "height_of_its_Ru_above_the_undisturbed_layer's_highest_heavy_atom_Å": 1.0, "bader_charge_of_the_bound_molecule_e": 0.05, "notes_on_the_results": {"doubts": ["The search took the layer to a lower form. Relaxed alone in r²SCAN+rVV10, it lies 0.14 eV lower for the bound precursor, and that energy counts from it. No barrier to the layer's change was calculated."]}}, "reactions": [{"sort": "scission of one of its C–H bonds", "equation": "Ru(EtCp)₂ → C₁₄H₁₇Ru* + H*, by C–H scission", "outcome": "DFT converged a saddle, which in the learned potential leads from the whole precursor to the products. On the way in between the inhibitors, the potential found no hump that lay above both its own top of the reaction and a level 1.1 eV under the gas.", "values": [{"quantity": "energy of the saddle, from the layer and the gas apart", "eV": {"r²SCAN+rVV10": -0.38, "optB88-vdW": -0.22, "rev-vdW-DF2": -0.06}, "agreement": "The slab's 3 methods with dispersion agree on the sign, and span 0.32 eV, or 84% of r²SCAN+rVV10's value."}, {"quantity": "barrier, from the bound precursor to the saddle", "eV": {"r²SCAN+rVV10": 0.67, "optB88-vdW": 0.95, "rev-vdW-DF2": 0.79}, "agreement": "The slab's 3 methods with dispersion span 0.28 eV, or 42% of r²SCAN+rVV10's value."}, {"quantity": "that top less the same reaction's on the clean face, each from its own reactants apart, in its own cell and at its own best site, which needn't be the same one", "eV": {"r²SCAN+rVV10": 2.57, "optB88-vdW": 2.18, "rev-vdW-DF2": 2.46}, "agreement": "The slab's 3 methods with dispersion agree on the sign, and span 0.39 eV, or 15% of r²SCAN+rVV10's value."}, {"quantity": "reaction energy with all the products on the surface, from the layer and the gas apart", "eV": {"r²SCAN+rVV10": -0.44, "optB88-vdW": -0.27, "rev-vdW-DF2": -0.1}, "agreement": "The slab's 3 methods with dispersion agree on the sign, and span 0.34 eV, or 77% of r²SCAN+rVV10's value."}], "states": [{"state": "the reaction's top", "energy_eV": -0.38, "lengths_Å": {"C155–H164": 1.69, "H164–Ru81": 1.74, "C155–Ru81": 2.13}, "height_of_its_Ru_above_the_undisturbed_layer's_highest_heavy_atom_Å": 0.0, "bonded_neighbours_Å": {"Ru81": "H164 1.74, C155 2.13, 9 Ru at 2.64 to 2.76", "C155": "C154 1.44, C156 1.44, Ru81 2.13, Ru149 2.34", "H164": "Ru81 1.74, Ru76 1.96"}, "bader_charges_e": {"Ru81": 0.15, "C155": -0.26, "H164": -0.06}, "work_function_eV": 4.23, "dipole_e_Å": 0.74}, {"state": "the products on the surface", "energy_eV": -0.44, "lengths_Å": {"C155–H164": 2.11, "H164–Ru81": 1.77, "C155–Ru81": 2.09}, "height_of_its_Ru_above_the_undisturbed_layer's_highest_heavy_atom_Å": -0.1, "bonded_neighbours_Å": {"Ru81": "H164 1.77, C155 2.09, 9 Ru at 2.66 to 2.76", "C155": "C154 1.44, C156 1.44, Ru81 2.09, Ru149 2.36", "H164": "Ru81 1.77, Ru76 1.82, Ru85 1.85"}, "bader_charges_e": {"Ru81": 0.2, "C155": -0.25, "H164": -0.16}, "work_function_eV": 4.27, "dipole_e_Å": 0.71}], "positions_Å": {"the reaction's top": "Ru76 12.17 0.74 12.30; Ru81 10.76 3.06 12.43; Ru149 11.49 1.80 16.50; C150 9.36 1.78 16.31; C151 9.77 3.10 16.66; C152 9.32 3.90 17.84; C153 8.68 3.06 18.95; C154 10.61 3.58 15.59; C155 10.59 2.63 14.51; C156 9.92 1.46 15.03; H157 8.75 1.12 16.92; H158 10.16 4.49 18.23; H159 8.60 4.65 17.49; H160 7.77 2.58 18.60; H161 8.42 3.69 19.80; H162 9.36 2.28 19.29; H163 11.05 4.56 15.55; H164 11.89 2.27 13.49; H165 9.82 0.48 14.54; C166 13.56 2.00 17.27; C167 12.64 2.09 18.36; C168 12.52 3.23 19.32; C169 12.99 4.56 18.75; C170 11.91 0.85 18.40; C171 12.39 0.00 17.36; C172 13.40 0.72 16.66; H173 14.24 2.77 16.97; H174 11.48 3.30 19.66; H175 13.11 2.99 20.21; H176 12.79 5.37 19.45; H177 12.47 4.78 17.81; H178 14.06 4.56 18.54; H179 11.14 0.60 19.11; H180 12.04 -1.00 17.14; H181 13.96 0.34 15.82"}}, {"sort": "an attack at the N that anchors the inhibitor, with a ligand going to the face's Ru", "equation": "[C₃H₃N₂]* + Ru(EtCp)₂ → EtCp* + [C₃H₃N₂]Ru(EtCp)*", "outcome": "Its products didn't keep their bonds as DFT relaxed them."}], "not_searched": ["The clean face's reaction Ru(EtCp)₂ → Ru(EtCp)* + EtCp* wasn't searched here."], "rates": {"celsius": [150, 250, 350], "gas_pressure_Pa": 10, "log10_collisions_with_a_site_per_second": [4.2, 4.1, 4.1], "the_whole_molecule": {"vibrations": "estimated", "entropy_of_adsorption_J_per_mol_K_at_250_C_and_1_bar": -198, "desorption": {"log10_prefactor_per_second_at_250_C": 18.2, "arrhenius_activation_energy_eV_at_250_C": {"r²SCAN+rVV10": 0.93, "rev-vdW-DF2": 0.74, "optB88-vdW": 1.06}, "log10_rate_constant_per_second": {"r²SCAN+rVV10": [7.2, 9.3, 10.7], "rev-vdW-DF2": [9.4, 11.1, 12.3], "optB88-vdW": [5.6, 8.1, 9.7], "spread": [3.8, 3.0, 2.6]}}, "log10_share_of_sites_taken_if_it_did_not_react": {"r²SCAN+rVV10": [-3.0, -5.2, -6.6], "rev-vdW-DF2": [-5.3, -7.0, -8.2], "optB88-vdW": [-1.5, -3.9, -5.6], "spread": [3.8, 3.1, 2.6]}}, "reactions": [{"equation": "Ru(EtCp)₂ → C₁₄H₁₇Ru* + H*, by C–H scission", "note": "By r²SCAN+rVV10 at 150 °C its H could return within a second, so its rate holds only if that H is carried off.", "vibrations": "estimated", "over_its_transition_state_from_the_bound_molecule": {"log10_prefactor_per_second_at_250_C": 12.2, "arrhenius_activation_energy_eV_at_250_C": {"r²SCAN+rVV10": 0.46, "rev-vdW-DF2": 0.59, "optB88-vdW": 0.75}, "log10_rate_constant_per_second": {"r²SCAN+rVV10": [6.7, 7.7, 8.5], "rev-vdW-DF2": [5.2, 6.5, 7.4], "optB88-vdW": [3.3, 5.0, 6.1], "spread": [3.4, 2.7, 2.4]}}, "log10_reverse_rate_constant_per_second": {"r²SCAN+rVV10": [12.3, 12.3, 12.4], "rev-vdW-DF2": [12.5, 12.5, 12.6], "optB88-vdW": [12.4, 12.4, 12.5], "spread": [0.2, 0.2, 0.2]}, "log10_chance_that_a_colliding_molecule_reacts_before_it_leaves": {"r²SCAN+rVV10": [-0.7, -1.7, -2.3], "rev-vdW-DF2": [-4.4, -4.7, -4.9], "optB88-vdW": [-2.5, -3.2, -3.6], "spread": [3.7, 3.0, 2.6]}, "log10_rate_per_site_per_second": {"r²SCAN+rVV10": [3.5, 2.5, 1.8], "rev-vdW-DF2": [-0.2, -0.6, -0.8], "optB88-vdW": [1.7, 1.0, 0.5], "spread": [3.7, 3.1, 2.6]}}]}}, "run_times": ["annealing of the layer with the learned potential PET-MAD and D3(BJ), 2 runs (148 to 156 atoms): 512 to 717 s each on 16 vCPUs (AMD EPYC, Intel Xeon).", "search for the precursor's poses on the layer with the learned potential PET-MAD and D3(BJ), 2 runs (181 to 189 atoms): 841 to 923 s each on 16 vCPUs (Intel Xeon).", "search for the precursor's reaction in the layer with the learned potential PET-MAD and D3(BJ), 4 runs (181 to 189 atoms): 3,089 to 4,696 s each on 16 vCPUs (AMD EPYC, Intel Xeon).", "r²SCAN+rVV10 relaxation of a molecule in the DFT code, with the learned potential PET-MAD choosing the steps (33 atoms): 253 s on 16 vCPUs (AMD EPYC).", "r²SCAN+rVV10 single point of a molecule in the DFT code, with a search for lower electronic states (33 atoms): 33 s on 16 vCPUs (AMD EPYC).", "r²SCAN+rVV10 relaxation, with the learned potential PET-MAD choosing the steps, 20 runs (148 to 189 atoms): 127 to 3,963 s each on 16 vCPUs (AMD EPYC, Intel Xeon).", "anneals by molecular dynamics, and relaxations with a learned potential, and not DFT, 6 runs (181 to 189 atoms): 95 to 182 s each on one shared H100.", "r²SCAN+rVV10 single point, with a search for lower electronic states, 13 runs (148 to 189 atoms): 1,524 to 3,659 s each on 16 vCPUs (AMD EPYC, Intel Xeon).", "r²SCAN+rVV10 search for a saddle in the DFT code, with the learned potential PET-MAD choosing the steps, 4 runs (181 to 189 atoms): 471 to 1,895 s each on 16 vCPUs (AMD EPYC, Intel Xeon).", "r²SCAN+rVV10 held relaxation, with the learned potential PET-MAD choosing the steps (189 atoms): 2,297 s on 16 vCPUs (Intel Xeon).", "rev-vdW-DF2 single point, with a search for lower electronic states, 13 runs (148 to 189 atoms): 698 to 4,583 s each on 16 vCPUs (AMD EPYC, Intel Xeon).", "optB88-vdW single point, with a search for lower electronic states, 13 runs (148 to 189 atoms): 720 to 3,002 s each on 16 vCPUs (AMD EPYC, Intel Xeon).", "rev-vdW-DF2 single point of a molecule in the DFT code, with a search for lower electronic states (33 atoms): 31 s on 16 vCPUs (Intel Xeon).", "optB88-vdW single point of a molecule in the DFT code, with a search for lower electronic states (33 atoms): 23 s on 16 vCPUs (AMD EPYC)."]}